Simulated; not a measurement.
{"formula": "YPdBi", "space_group": "F-43m", "property": "refractive index and optical absorption", "method": {"name": "r²SCAN with spin–orbit coupling, by independent particles, with the shift that would give HSE06's gap without the coupling, and without excitons, local fields or phonons", "program": "dft"}, "notes": ["Optical spectrum by independent particles, in the DFT code with r²SCAN and spin–orbit coupling, on the structure that r²SCAN relaxed, without excitons, local fields or phonons. Each transition is smeared by 0.1 eV, which limits how well an onset is placed.", "The remaining notes are on the crystal's structure and ground state.", "The ground state's two gaps alone don't show whether spin–orbit coupling has inverted the bands.", "Without spin–orbit coupling, the gap in r²SCAN of a compound of Pb, Bi or Po can be far wider than the real one, as it is in PbTe and Bi₂Te₃.", "With spin–orbit coupling a gap in r²SCAN is usually too narrow, unless the bands are inverted, so it needn't be nearer the real one than the gap without."], "caution": "Some of these results are doubtful; see the notes after them.", "values": {"refractive_index_at_589_nm": null, "onset_of_direct_absorption_at_1_per_μm_eV": null}, "structure": {"cell": {"a": 6.686}, "sites": [["Y", "4a", 0, 0, 0], ["Pd", "4c", 0.25, 0.25, 0.25], ["Bi", "4b", 0.5, 0.5, 0.5]], "relaxed_in": "r²SCAN", "starting_structure": "a calculated one from the Materials Project"}, "ground_state": {"method": "r²SCAN", "program": "dft", "energy_above_hull_meV_per_atom": 0, "magnetic_order": "none"}, "notes_on_the_results": {"notes": ["Since the unshifted direct gap with the coupling is so narrow, none of the figures in these notes is given as a value.", "Every transition is moved up by 0.14 eV, which without the coupling would make the least direct gap 0.32 eV, as in HSE06. The coupling narrows r²SCAN's least direct gap by 0.09 eV, to 0.09 eV, which the shift makes 0.23 eV. It narrows r²SCAN's band gap by 0.12 eV, and the same change turns the 0.31 eV in HSE06 into 0.18 eV.", "Averaged over polarisations, absorption reaches 1 per μm (10⁴ cm⁻¹) at 0.23 eV, which is 0.05 eV above the band gap of 0.18 eV, and 10 per μm at 1.02 eV. At 589 nm (2.10 eV) it is 42 per μm.", "Up to 7 eV, the mean ε₂ has peaks of 17 at 2.7 eV, 13 at 4.3 eV and 9.2 at 6.0 eV.", "With the ions held, the mean permittivity is 27.19 in the static limit, for a long-wave index of 5.21. At 589 nm the refractive index is 4.20. That photon's energy lies above the direct gap, so the index there is the real part of a complex one, and can change fast with the wavelength. The index doesn't rise from 656 nm to 486, where it is 4.39 and 3.85, so it has no Abbe number.", "Sunlight (AM1.5G) offers 69.0 mA/cm² above the band gap of 0.18 eV, of which a film 500 nm thick on a mirror, with no reflection at its front, absorbs 68.4. With only the radiative loss of a perfect absorber with that gap, the film's efficiency would be 1.1%.", "Without the coupling, by the same functional and shift, absorption would reach 1 per μm at 0.32 eV, which is 0.01 eV above its band gap of 0.31 eV; at 589 nm the absorption would be 39 per μm and the index 4.41; the film's efficiency would be 5.2%.", "The shift exceeds the unshifted direct gap with the coupling, so the strength of the absorption near the edge is uncertain. With the coupling the unshifted direct gap is under 0.15 eV. In this sum one k-point at so narrow a gap stands for its whole cell of the mesh, or is missed, so the absorption near the edge and the permittivity can be out several times over."], "on_the_method": {"known_error": "Our tests don't cover a spectrum that fails its checks."}}, "run_times": {"this_property": ["r²SCAN single point (3 atoms, 5×5×5 k-mesh): 2 s on 4 vCPUs (Intel Xeon).", "HSE06 single point with band energies, 4 runs (3 atoms, 6×6×6 k-mesh): from 8 s to 16 s (both of those: bands at 2 k-points) on 16 vCPUs, summing to 44 s.", "r²SCAN+SOC single point with band energies (3 atoms, 6×6×6 k-mesh, with a search for the band edges): 15 s on 4 vCPUs (AMD EPYC).", "r²SCAN+SOC ground state and band symmetries (3 atoms, 6×6×6 k-mesh): 5 s on 16 vCPUs (AMD EPYC).", "r²SCAN+SOC single point with independent-particle optics (3 atoms, 8×8×8 k-mesh, 24×24×24 k-mesh for the optics, 50 empty bands): 76 s on 16 vCPUs (AMD EPYC).", "r²SCAN single point with independent-particle optics, 2 runs (3 atoms, 25 empty bands): 24 s (432 k-points) and 36 s (8×8×8 k-mesh, 24×24×24 k-mesh for the optics) on 4 vCPUs.", "Together these used 38 vCPU-minutes."]}}